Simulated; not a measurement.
{"formula": "Bi2O2(SeO3)", "space_group": "Aem2", "property": "lattice thermal conductivity", "of": {"temperature_K": 600}, "method": {"name": "the phonons' Boltzmann equation with three-phonon, four-phonon and isotope scattering, and wave-like tunnelling between branches, on forces from r²SCAN+rVV10", "program": "The DFT code, phono3py 4.13 and FourPhonon 1.3, with our own scripts for the force constants", "known_error": "In our tests near 300 K, some in PBEsol, crystals that were too anharmonic for this method or had imaginary modes came out at 0.3 to 4 times the measured value."}, "notes": ["Wavevectors q are in the reciprocal axes of the conventional cell.", "The vibrations are calculated without spin–orbit coupling, which can shift them with such heavy atoms.", "The remaining notes are on the crystal's structure and ground state.", "Without spin–orbit coupling, a wide gap in r²SCAN+rVV10 of an oxide of Bi is typically within about 10% of the measured edge of absorption.", "With spin–orbit coupling a gap in r²SCAN+rVV10 is usually too narrow, so it needn't be nearer the real one than the gap without."], "caution": "Some of these results are doubtful; see the notes after them.", "values": {"conductivity_W_per_m_K": null}, "structure": {"cell": {"a": 11.324, "b": 16.244, "c": 5.475}, "sites": [["Bi", "4c", 0.1193, 0.25, 0], ["Bi", "4c", 0.379, 0.25, 0.4682], ["Bi", "8d", 0.1113, 0.0851, 0.4653], ["Se", "8d", 0.3599, 0.0852, 0.9533], ["O", "4a", 0, 0, 0.2499], ["O", "4c", 0.2045, 0.25, 0.3635], ["O", "8d", 0.0109, 0.1625, 0.1958], ["O", "8d", 0.2301, 0.0548, 0.0796], ["O", "8d", 0.3029, 0.1565, 0.7525], ["O", "8d", 0.4221, 0.1452, 0.1732]], "relaxed_in": "r²SCAN+rVV10", "starting_structure": "a measured one from the Crystallography Open Database"}, "ground_state": {"method": "r²SCAN+rVV10", "program": "dft", "energy_above_hull_meV_per_atom": 0, "magnetic_order": "none"}, "notes_on_the_results": {"notes": ["The conductivity isn't settled, since at 600 K the calculated widths of its phonons are on average 29.5% of their frequencies, counting none as over 100%, and we trust this perturbation theory only up to 8%. Without four-phonon scattering, whose calculated rates are unsure once they are so high, the mean width would be 11.9%. The fitted force constants give no imaginary phonon.", "Much of the heat would pass by tunnelling between modes, which this method overestimates in a crystal of weakly bound layers, chains or molecules. The solution itself came to 0.71 W/(m K), as a mean over directions. That and the figures below may be far off, and count as no values. In our tests, crystals that were too anharmonic mostly came out at 0.4 to 0.9 times their measured conductivities, but CuI at 4 times. The force constants were fitted to the forces in 70 randomly displaced supercells, with Born charges found by perturbation theory with r²SCAN.", "By direction, the solution came to 0.57 W/(m K) along a, 0.74 along b and 0.82 along c. The lowest isn't settled, since much of it is tunnelling between modes, which this method overestimates across weakly bound layers or chains.", "The heat capacity is 2.48 MJ/(m³ K). In displacements as large as classical thermal motion's, the cubic forces are 22% of the harmonic ones. The strongest bonds set that figure, which says little of a loosely held atom. Over all the modes, most of which carry little heat, the phonons' widths are on average 29.5% of their frequencies, and would be 11.9% without four-phonon scattering. Four-phonon collisions make 38% of the scattering of those that carry the heat.", "Half of the heat is carried by phonons below 257 cm⁻¹, and nine tenths below 553, in a spectrum that reaches 816. Half is carried by free paths of over 0.22 nm, in modes that hold 5.2% of the heat capacity. Half is carried by phonons that are faster than 1.6 km/s, and half by those that live longer than 0.13 ps. These medians follow whichever modes still carry the heat, so more scattering can raise them.", "By frequency, in steps of 100 cm⁻¹ from zero, the shares of the heat are 36, 7, 12, 11, 16, 9 and 4%, with 4% above 700. By branch, counted from the lowest at each wavevector, the first 6 carry 5, 14, 5, 6, 1 and 1%, and the other 90 together 69%.", "These are the 8 modes with the largest shares of the heat on this mesh of 162 wavevectors, each with its number of equivalent wavevectors, its frequency, speed and lifetime, and their joint share: branch 2 at q = (0, 1/3, 0), ×2, 15 cm⁻¹, 2.1 km/s, 9.9 ps, 8.5%; branch 4 at q = (0, 0, 1/9), ×2, 25 cm⁻¹, 3.5 km/s, 1.0 ps, 2.4%; branch 3 at q = (0, 1/3, 0), ×2, 23 cm⁻¹, 2.9 km/s, 0.98 ps, 1.7%; branch 2 at q = (1/3, 0, 0), ×2, 15 cm⁻¹, 1.0 km/s, 4.5 ps, 1.5%; branch 1 at q = (0, 1/3, 0), ×2, 11 cm⁻¹, 1.5 km/s, 3.5 ps, 1.5%; branch 1 at q = (0, 1/3, 1/9), ×4, 17 cm⁻¹, 1.7 km/s, 1.00 ps, 1.0%; branch 80 at q = (1/3, 0, 1/9), ×4, 543 cm⁻¹, 6.5 km/s, 0.10 ps, 1.0%; branch 75 at q = (1/3, 1/3, 1/9), ×8, 450 cm⁻¹, 3.6 km/s, 0.12 ps, 0.8%. The modes nearest Γ also stand for the longer waves that the mesh misses, so their shares, and those of the lowest frequencies, depend on the mesh. The four-phonon rates are sampled at random, so the lifetime and share of a mode that is scattered mostly that way can be far off.", "It would be 18% higher without four-phonon scattering, the same with one isotope of each element, and the same by relaxation times. Tunnelling between modes gives 89% of it, or 0.63 W/(m K), which is left out of the shares of the heat above. Tunnelling isn't calculated again for any figure in grains, with one isotope or without four-phonon scattering. In grains of 100 nm, whose walls scatter every phonon, it is 0.71 W/(m K), or 100% as much.", "At 600 K its phonons are strongly damped. Heat then also shifts their frequencies, which is left out, and can change the value by a third or more.", "In its harmonic spectrum, by frozen waves, a mode at Γ or on the zone's boundary is too soft, beside the calculation's noise, to be sure of its frequency or that it's real.", "The remaining notes are on the crystal's structure and ground state.", "The ground state's band edges weren't searched for again with spin–orbit coupling, so its gap with that may be too wide."]}, "run_times": {"this_property": ["Drawing of randomly displaced supercells: 4 s on 4 vCPUs (Intel Xeon).", "r²SCAN+rVV10 single point, 74 runs: from 13 s (96 atoms, 3 k-points) to 67 s (160 atoms, 6 k-points) on 16 vCPUs (AMD EPYC), summing to 38 min.", "r²SCAN DFPT permittivity and Born charges with their ground state (32 atoms, 24 k-points, further k-points of its own for the field's response): 42 s on 16 vCPUs (AMD EPYC).", "phono3py and FourPhonon, phonon Boltzmann transport with three-phonon scattering and randomly sampled four-phonon processes, after a fit of force constants to given forces (32 atoms, 162 three-phonon q-points): 9.3 min on 16 vCPUs (Intel Xeon).", "Together these used 13 vCPU-hours."]}}